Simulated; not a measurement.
{"fragment": "OH", "formula": "HO", "covered_by": "Si*, 24 in the cell, or 15.3 a nm²", "face": "IrSi(011)", "about": "Part of a network of reactions for the thermal atomic layer deposition of IrSi on itself. The slab was cut from the crystal at rev-vdW-DF2's lattice (a = 5.556, b = 3.295, c = 6.265 Å), and is 7.4 Å thick, with its lowest 50% of atoms held and Si outermost. In rev-vdW-DF2 it had the lowest surface energy, by only 1 to 3%, of 38 endings of 9 low-index faces that aren't polar, each in its smallest cell, at chemical potentials midway between those of the film's equilibria with its two neighbouring solids. In rev-vdW-DF2's tests of this slab with Cl, CO and an adatom, a finer k-mesh than the energies' moved an energy of adsorption by up to 0.03 eV (1.6%), and more held layers by 0.07 eV (4.1%), where the percentages are of those energies' mean size.", "method": "Plane-wave PAW DFT in our DFT code. rev-vdW-DF2 made the structures and vibrations, from starts that learned potentials proposed, and r²SCAN+rVV10, optB88-vdW and RPBE are single points on those structures. optB88-vdW is close kin to rev-vdW-DF2, so their agreement shows little. RPBE has no dispersion, so it binds large fragments too weakly, to the slab and to each other. A star marks what is adsorbed. Energies are electronic, with no zero-point energy unless they say so. PET-MAD ran with D3 dispersion. The slab is Ir48Si48, with its lowest 48 atoms held, in a cell of 1.57 nm² by 25 Å, with a dipole correction. Its k-mesh is 2×2 shifted for structures and 2×2 shifted for energies, which are extrapolated from a Gaussian smearing of 0.2 eV. Each energy had a search for lower electronic states. rev-vdW-DF2's also tested for a magnet, and the other methods have spin only where it found one. In a bond or a structure the slab's atoms are marked (s) and the layer's (l), and z is from the slab's highest atom under the layer alone. Atoms count as bonded within 1.22 times the sum of their covalent radii plus 0.1 Å, and hollows of different stacking aren't told apart. Wavenumbers are with the slab held still, so by the reduced mass the stretch of a bond to one of its atoms is too low, by up to about half where that atom is much the lighter. The layer is held still too, so the stretch of a heavy atom's bond to one of its light atoms can be several times too low. The layer serves as the surface. Its atoms stay near their places in the lowest arrangement found in which all touch the slab, and none of the slab's moves by over about 1.8 Å. Each energy is taken against that layer alone. Whatever the equation names is added to the whole layer. Whether such a layer would form, or last at a process's temperature, isn't tested here.", "the_layer_alone_in_rev-vdW-DF2": {"copies_by_their_bonds": {"Si to 2 Ir and 1 Si": 7, "Si to 1 Si": 7, "Si to 1 Ir and 1 Si": 6, "Si to 1 Ir and 2 Si": 3, "Si to 2 Ir": 1}, "contacts_of_bonding_length_between_copies": {"Si–Si": 36}}, "known_errors": ["Against 9 binding energies of H, O and small molecules on Ru, Rh and Ir, derived from measurements, the mean absolute error was 0.33 eV (29% of the mean size) in rev-vdW-DF2, 0.49 (43%) in r²SCAN+rVV10, 0.33 (29%) in optB88-vdW and 0.29 (25%) in RPBE. In rev-vdW-DF2, all of them were too strong. RPBE's error is mostly that of NH₃ and two alkanes, which it binds too weakly or not at all. In rev-vdW-DF2, 7 differences between them of over 0.2 eV (0.61 on average) were 25% off, and 100% had the right sign. So rev-vdW-DF2 missed our pass mark (0.2 eV and 25%, with differences under 50% off and 85% right in sign). Trends between faces are barely tested. No measured case had a halogen, a precursor or a large ligand, or was on Mo or a compound.", "That check is of clean faces. Among spectators only two values were checked, water's binding among O on Ru and CO's barrier to burning among O on Rh (with 0.44 of a layer, against the measured 0.5), and the mean absolute error was 0.18 eV (20% of the mean size) in rev-vdW-DF2, 0.33 (37%) in r²SCAN+rVV10, 0.18 (21%) in optB88-vdW and 0.27 (30%) in RPBE. These are too few for a pass.", "A lower arrangement may exist. A fragment that is no step's reactant has seldom had such a start.", "Of 161 random states and tops on covered faces, a search twice as long from another seed found one lower by over 0.1 eV for 29 (18%), by 1.12 eV at most, and only a higher one for 25. It found one for 1 of the 2 that had none.", "In 14 random cases with no spin in the narrower cells, VASP's r²SCAN+rVV10 gave the saddles' heights over their two ends within 0.008 eV of this program's on average (1.0% of their mean size), and 0.04 eV at worst."], "search": "The learned potential PET-MAD relaxed 32 starts, and then 16 changes to the lowest. Another learned potential relaxed the lowest again, with more starts. DFT relaxed 3 of the proposed structures.", "reaction": "H2O(g) → OH* + 0.5 H2(g)", "its_energy_eV": {"covered": {"rev-vdW-DF2": -1.41, "r²SCAN+rVV10": -1.64, "optB88-vdW": -1.47, "RPBE": -1.14, "range": "0.50 eV, 35% of their mean size (0.23 eV without RPBE)", "signs": "agree"}, "clean": {"rev-vdW-DF2": -1.25, "r²SCAN+rVV10": -1.43, "optB88-vdW": -1.3, "RPBE": -0.97}}, "rise_from_the_clean_face_eV": {"rev-vdW-DF2": -0.16, "r²SCAN+rVV10": -0.22, "optB88-vdW": -0.17, "RPBE": -0.17, "range": "0.06 eV, 33% of their mean size (0.06 eV without RPBE)", "signs": "agree"}, "in_rev-vdW-DF2": {"bonded": "O to 1 Si", "bonded_on_the_clean_face": "O to 1 Si", "bonds_to_the_slab_Å": {"O1–Si(l)": [1.66]}, "own_bonds_Å": {"O1–H2": 0.97}, "bader_charge_e": -0.82, "bader_charges_e": {"O1": -1.39, "H2": 0.57}, "work_function_eV": {"the_layer_alone": 4.74, "with_it": 4.64}, "structure_Å": "O1 0.00 0.00 3.66; H2 0.13 0.86 4.09; Si(l) 0.70 -0.22 2.17"}, "doubts": ["Some of these results are doubtful; see the notes after them."], "notes_on_the_results": {"doubts": ["The layer itself may not last. In rev-vdW-DF2 a structure of it in which a copy rose out of contact with the slab lay 0.23 eV lower, and was set aside."]}, "run_times": ["a search for a fragment's layers with the learned potential PET-MAD (132 atoms): 5,184 s on 16 vCPUs (AMD EPYC).", "anneals by molecular dynamics, and relaxations with a learned potential, and not DFT (120 atoms): 86 s on one shared H100.", "relaxations with a learned potential, and not DFT, 2 runs (120 to 122 atoms): 2 to 8 s each on one shared H100.", "rev-vdW-DF2 relaxation of a slab in our DFT code, 7 runs (120 to 122 atoms): 141 to 484 s each on 16 vCPUs (AMD EPYC, Intel Xeon).", "rev-vdW-DF2 single point on a slab in our DFT code, with a search for lower electronic states, 4 runs (120 to 122 atoms): 84 to 463 s each on 16 vCPUs (AMD EPYC, Intel Xeon).", "a search for a fragment's poses with the learned potential PET-MAD (122 atoms): 173 s on 16 vCPUs (AMD EPYC).", "r²SCAN+rVV10 single point on a slab in our DFT code, with a search for lower electronic states, 2 runs (120 to 122 atoms): 218 to 284 s each on 16 vCPUs (Intel Xeon).", "optB88-vdW single point on a slab in our DFT code, with a search for lower electronic states, 2 runs (120 to 122 atoms): 53 to 173 s each on 16 vCPUs (Intel Xeon).", "RPBE single point on a slab in our DFT code, with a search for lower electronic states, 2 runs (120 to 122 atoms): 92 to 117 s each on 16 vCPUs (Intel Xeon).", "rev-vdW-DF2 force constants of an adsorbate by finite differences in our DFT code (122 atoms): 296 s on 16 vCPUs (AMD EPYC)."]}